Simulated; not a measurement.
{"formula": "C4H8CdO6", "space_group": "P2_1/c", "property": "refractive index and optical absorption", "method": {"name": "r²SCAN+rVV10 by independent particles, moved to HSE06's gap, without excitons, local fields, phonons or spin–orbit coupling", "program": "dft", "known_error": "In our tests on 54 crystals with direct gaps over 1.2 eV, it missed the refractive index measured below the gap by 3% on average, while Abbe numbers were about a quarter too high, and absorption near the edge was often only half the measured."}, "notes": ["Local fields would lower the index and the absorption most for light polarised perpendicular to its layers. In our tests on four layered semiconductors, that index less the one within the layers was 0.2 to 0.6 too high, so a large birefringence may be half the real one, and a small one many times too small or of the wrong sign.", "The onsets share the error of HSE06's gap. In our tests on 19 crystals other than halides to which it gave over 6 eV, HSE06 missed the measured gap, mostly an edge of absorption, by 0.65 eV on average, and was usually too narrow.", "The remaining notes are on the crystal's structure and ground state.", "The gap in r²SCAN+rVV10 is typically 20 to 30% too narrow, by our tests."], "structure": {"cell": {"a": 7.572, "b": 12.256, "c": 7.812, "beta": 91.34}, "sites": [["Cd", "4e", 0.1746, 0.0907, 0.0783], ["H", "4e", 0.0377, 0.0052, 0.6751], ["H", "4e", 0.0209, 0.1078, 0.4009], ["H", "4e", 0.2406, 0.6239, 0.2318], ["H", "4e", 0.2957, 0.1635, 0.7611], ["H", "4e", 0.3169, 0.6753, 0.7585], ["H", "4e", 0.3652, 0.0444, 0.7913], ["H", "4e", 0.347, 0.6174, 0.037], ["H", "4e", 0.4165, 0.6795, 0.5615], ["C", "4e", 0.1375, 0.691, 0.5516], ["C", "4e", 0.3132, 0.7183, 0.6355], ["C", "4e", 0.3465, 0.661, 0.1595], ["C", "4e", 0.4838, 0.1338, 0.2459], ["O", "4e", 0.0211, 0.7391, 0.0195], ["O", "4e", 0.0635, 0.0428, 0.3404], ["O", "4e", 0.1124, 0.5907, 0.5135], ["O", "4e", 0.2572, 0.0905, 0.7963], ["O", "4e", 0.3708, 0.2073, 0.21], ["O", "4e", 0.4581, 0.0363, 0.1995]], "relaxed_in": "r²SCAN+rVV10", "starting_structure": "a measured one from the Crystallography Open Database"}, "values": {"refractive_index_at_long_wavelengths": 1.58, "electronic_permittivity": 2.48, "refractive_index_at_589_nm": 1.59, "refractive_index_at_589_nm_by_polarisation": {"at 25° from c": 1.5, "at 26° from a": 1.61, "along b": 1.65}, "birefringence_at_long_wavelengths": 0.145, "birefringence_at_589_nm": 0.153, "abbe_number": 60, "onset_of_direct_absorption_at_1_per_μm_eV": 6.67, "onset_above_band_gap_eV": 0.41, "onset_of_direct_absorption_at_10_per_μm_eV": 7.46, "direct_absorption_at_589_nm_per_μm": 0, "efficiency_of_an_ideal_solar_cell_0.5_μm_thick_by_direct_absorption_percent": 0.0}, "ground_state": {"method": "r²SCAN+rVV10", "program": "dft", "energy_above_hull_meV_per_atom": 73, "magnetic_order": "none"}, "notes_on_the_results": {"notes": ["Every transition is moved up by 1.28 eV, which makes the least direct gap 6.33 eV, as in HSE06. The band gap in HSE06 is 6.27 eV, and without phonons nothing is absorbed between the two.", "The transition across r²SCAN+rVV10's least direct gap, at Γ, is forbidden or nearly so: its Kane energy 2|p|²/m is under 0.01 eV. The first transition at that point whose mean Kane energy is 1 eV or more lies 1.18 eV higher.", "Direct absorption that is under 1 per μm, but can still matter in a thick piece, begins at the least direct gap of 6.33 eV.", "Some polarisation reaches 1 per μm at 6.58 eV, and at 6.98 eV all of them do, a spread of 0.39 eV. The first polarisation lies at 35° from c and the last at 40° from c, 75° apart.", "Up to 13 eV, the mean ε₂, smoothed by 0.1 eV, has peaks of 2.9 at 8.2 eV, 1.6 at 9.2 eV, 1.6 at 9.8 eV and 1.8 at 10.6 eV."]}, "run_times": {"this_property": ["HSE06 single point with band energies (76 atoms, 8 k-points, bands at 6 k-points): 37 s on 32 vCPUs (Intel Xeon).", "r²SCAN+rVV10 single point with independent-particle optics (76 atoms, 24 k-points, 339 bands, k·p interpolation between the k-points): 81 s on 16 vCPUs (AMD EPYC).", "r²SCAN+rVV10 single point with independent-particle optics (76 atoms, 24 k-points, 1 k-point for the optics, 121 empty bands): 35 s on 16 vCPUs (Intel Xeon).", "Together these used 51 vCPU-minutes."]}}